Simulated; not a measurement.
{"formula": "MnO", "space_group": "Fm-3m", "property": "the elastic constants, and the bulk, shear and Young's moduli", "method": {"name": "small strains, starting from the crystal as relaxed in r²SCAN+rVV10", "program": "our DFT code", "run_in": "r²SCAN+rVV10", "as_run": ["Our DFT code strained the relaxed crystal, in r²SCAN+rVV10."], "in_general": "The cell is strained slightly along each independent direction, its atoms are relaxed, and the elastic constants are read from the stresses, in the ground state's own method and magnetic order. The moduli are Hill's means for a dense polycrystal at 0 K. They say how a perfect crystal gives at first, and nothing of when it yields or breaks. Our DFT code, VASP or ABINIT gives the forces and stresses, and our own scripts fit the constants to them. Outside our DFT code they also relax the atoms, and they correct VASP's stress for its cutoff."}, "notes": ["Our DFT code strained the relaxed crystal, in r²SCAN+rVV10."], "values": {"bulk_modulus_in_GPa": 170, "shear_modulus_in_GPa": 64, "Young's_modulus_in_GPa": 170}, "structure": {"cell": {"a": 4.399}, "sites": [["Mn", "4a", 0, 0, 0], ["O", "4b", 0.5, 0.5, 0.5]], "relaxed_in": "r²SCAN+rVV10", "starting_structure": "a measured one from the Crystallography Open Database"}, "notes_on_the_results": {"notes": ["Elastic constants in GPa (atoms relaxed under strains of about 1%, averaged over magnetic domains): C₁₁ = 241, C₁₂ = 135, C₄₄ = 72.0.", "A polycrystal, by Hill's mean: bulk modulus 170 GPa, shear modulus 63.7 GPa, Young's modulus 170 GPa, Poisson's ratio 0.33."]}, "run_times": {"this_calculation": ["Our DFT code, r²SCAN+rVV10 relaxation in a fixed cell for the elastic constants, 4 runs (4 atoms, 500 k-points, spin-polarised, 1 step): 5 to 11 s each on 16 vCPUs, summing to 27 s.", "Our DFT code, r²SCAN+rVV10 relaxation in a fixed cell for the elastic constants (4 atoms, 500 k-points, spin-polarised, 1 step): 7 s on 4 vCPUs (Intel Xeon).", "Together these used 7.7 vCPU-minutes."]}}